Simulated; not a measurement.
{"material": "amorphous SiO₂/largely crystalline HfO₂ with an oxide layer of 75% Nb and 25% Lu", "family": "dipole layers between amorphous silica and largely crystalline hafnia", "design": {"dopant": "Lu", "codopant": "Nb", "share": 75}, "added_cations_1e14_per_cm2": {"Lu": 1.81, "Nb": 5.44}, "method": "Learned potentials made this structure. NEP89 quenched the two films, and PET-MAD relaxed them, and then, with every mass set to 25 u, melted the middle of the stack at 5000 K, held it at 3200 K for 4.5 ps, cooled it to 1400 K in 9 ps and then to 100 K, and relaxed it. r²SCAN at 500 eV (PAW, Γ point, dipole correction) then relaxed it for up to 12 steps, towards 0.12 eV/Å. Atoms tagged 0 stayed where the potentials put them, and those tagged 2 moved as one body. The undoped stacks' and crystalline oxides' values were calculated beforehand in the DFT code, with the same PAW files. A threshold shift is the vacuum step of a blank, which is the same stack with a layer of HfO₂, less this stack's.", "check_against_measurements": "This method missed its check: for six elements, differences between mean shifts were 0.32 V off, where 0.25 was allowed and predicting no change gives 0.44. That supports a large change's direction, and not its size. The other quantities are unchecked. No measured shift was compared for Lu. No measured shift was compared for Nb.", "limits": "There is no silicon channel, gate metal or fixed charge, and the layer was put at the interface by hand. The potentials have no explicit long-range electrostatics. PET-MAD's energies favour large dipoles more than r²SCAN's do, so it probably exaggerates differences between layers. The slab's free faces can set its gap. The melt's height is fixed by an assumed volume for each oxide, which the added thickness mostly repeats.", "note": "This is one small glass. Its step scatters from glass to glass by 0.6 to 1.2 V, depending on the layer, so only the mean of many is a prediction. A state's shares are as the DFT code divides it among the atoms, and another division would give other shares.", "zero_of_the_shifts": "The blank only adds HfO₂ to HfO₂, which should shift nothing, yet its vacuum step lies 0.26 ± 0.05 V from that of the stack with no layer, for an unknown cause. So the zero of these shifts is unsure by about that much, and those from the blank were mostly more negative than the measured ones. This layer's mean shift is negative from the blank and positive from the stack with no layer, so the calculation doesn't show which way it moves a threshold.", "threshold_shift_of_all_cells_V": {"mean": -0.07, "standard_error": 0.066, "cells": 128, "mean_from_the_stack_with_no_layer": 0.194}, "r2SCAN": {"vacuum_step_hafnia_less_silica_eV": -1.402, "slab_gap_eV": 3.229, "highest_filled_state_shares": {"O": 0.95, "Si": 0.0, "Hf": 0.05, "Nb": 0.0, "Lu": 0.0}, "lowest_empty_state_shares": {"O": 0.33, "Si": 0.0, "Hf": 0.05, "Nb": 0.62, "Lu": 0.01}, "threshold_shift_V": -0.288, "largest_force_left_eV_per_angstrom": 0.091, "dopants": {"Lu": {"effective_coordination_number": 4.93, "oxygen_bond_angstrom": 2.172, "share_of_its_oxygens_on_Si": 0.45, "share_of_its_oxygens_on_Hf": 0.27}, "Nb": {"effective_coordination_number": 4.77, "oxygen_bond_angstrom": 1.931, "share_of_its_oxygens_on_Si": 0.28, "share_of_its_oxygens_on_Hf": 0.55}}, "Si_O_Si_bridges": 43, "oxygens_on_one_Si": 10, "O_O_bonds": 0}, "structure_from_the_learned_potentials": {"cell_angstrom": [10.5, 10.5, 29.0], "elements": "O O O O O O O O O Si O O Si Si O Si Si Si O O O O O O O Si O O O O O Si O O O O O O O O O O Si Si Si O Si O O O Si O O O Si Si O O Si Si Si O Si O Si Si O O Si O Si Si O Hf O O O O O O O Hf Hf O O O Hf Hf O Hf O O O Hf Hf O Hf O O O Hf O O O O O O Hf O O O O Hf O O Hf O Hf Hf O O O O Hf O Hf O O O O O Hf O Hf Hf O Hf Hf O Hf O Hf O O O Nb Nb O O Nb O Nb Nb Lu O O O O O O O O O Lu O O O O O Nb", "tags": "10010001001010111010110111011000110111100011001000000010111011111011000022212112122111212112221111111212121121222111112212211211122222122122212211111111111111111111111111", "positions_angstrom": [[2.44, 2.458, 9.97], [7.977, 2.748, 6.632], [0.426, 9.484, 7.214], [2.568, 10.25, 12.225], [2.584, 2.646, 5.505], [4.185, 0.449, 5.966], [9.515, 9.741, 5.028], [0.37, 3.928, 10.444], [2.039, 4.202, 7.531], [7.746, 1.691, 7.828], [10.454, 0.167, 12.182], [6.371, 1.012, 7.371], [2.593, 1.03, 9.227], [0.568, 9.525, 5.588], [5.036, 4.336, 13.377], [5.357, 5.213, 9.492], [1.674, 3.283, 11.124], [9.56, 9.828, 8.002], [6.464, 9.641, 9.875], [1.297, 8.131, 5.091], [8.998, 5.939, 9.798], [4.102, 0.515, 9.457], [8.597, 4.931, 5.391], [1.384, 5.961, 9.469], [7.631, 2.128, 9.409], [10.264, 1.697, 12.664], [0.085, 3.268, 6.003], [1.168, 4.807, 14.73], [5.987, 6.55, 10.185], [8.351, 9.051, 7.247], [9.152, 0.88, 7.832], [5.559, 10.349, 6.624], [2.736, 4.314, 11.792], [0.038, 6.058, 11.788], [2.138, 6.81, 7.266], [1.439, 0.058, 9.88], [9.254, 9.423, 9.558], [6.88, 2.685, 11.881], [1.254, 2.339, 12.404], [9.245, 4.48, 7.975], [2.243, 1.184, 7.657], [7.773, 6.522, 7.342], [0.024, 5.502, 10.267], [0.808, 7.249, 12.508], [9.147, 3.828, 6.466], [1.614, 5.299, 5.208], [4.213, 3.656, 12.038], [8.038, 7.598, 5.005], [1.598, 0.23, 5.255], [6.657, 4.666, 8.602], [1.607, 3.85, 6.013], [4.051, 5.562, 8.524], [10.165, 6.702, 6.371], [6.602, 9.758, 5.484], [7.923, 1.84, 10.97], [1.216, 6.734, 5.931], [7.953, 0.294, 11.41], [3.424, 7.232, 15.3], [4.906, 9.571, 9.428], [2.69, 1.112, 6.088], [6.69, 7.0, 11.611], [0.864, 8.439, 11.425], [7.914, 9.437, 10.517], [4.075, 8.595, 10.375], [1.194, 10.012, 11.383], [8.066, 5.465, 8.522], [4.99, 4.136, 10.667], [7.903, 8.057, 11.348], [8.619, 6.443, 5.969], [5.19, 9.317, 7.856], [2.451, 5.576, 8.279], [8.099, 9.102, 5.635], [5.713, 4.107, 22.178], [4.243, 7.608, 23.565], [2.947, 2.361, 23.94], [9.833, 4.313, 17.993], [5.39, 9.357, 23.99], [9.612, 5.724, 20.039], [4.255, 2.544, 19.765], [8.242, 4.109, 21.988], [7.143, 2.255, 20.37], [6.829, 5.857, 22.468], [1.579, 2.361, 22.465], [4.866, 0.106, 19.146], [1.8, 2.388, 20.345], [0.212, 7.433, 14.042], [1.58, 9.359, 22.463], [7.057, 1.052, 15.936], [0.141, 2.357, 23.992], [5.881, 2.103, 18.792], [7.277, 0.573, 18.208], [2.948, 9.362, 23.938], [2.946, 5.864, 23.939], [4.243, 0.608, 23.568], [3.088, 4.213, 19.923], [4.949, 7.752, 17.704], [5.94, 5.876, 18.265], [1.947, 0.836, 18.327], [4.463, 5.456, 19.398], [3.258, 2.415, 15.038], [0.632, 2.393, 18.509], [2.993, 7.609, 21.98], [7.167, 9.337, 20.261], [5.388, 5.857, 23.99], [9.599, 2.441, 19.9], [8.197, 5.86, 23.944], [8.304, 4.441, 14.392], [6.206, 9.243, 18.409], [0.463, 4.11, 22.178], [7.12, 5.861, 20.266], [0.464, 7.61, 22.177], [0.141, 9.359, 23.99], [9.494, 7.609, 23.57], [8.485, 10.348, 15.269], [1.92, 9.54, 20.225], [8.342, 4.114, 19.848], [9.29, 2.432, 11.606], [4.877, 3.464, 15.462], [4.242, 4.107, 23.568], [8.243, 0.609, 21.986], [10.458, 7.558, 18.67], [8.199, 2.361, 23.945], [8.244, 7.608, 21.986], [3.092, 0.668, 19.917], [1.685, 5.749, 20.238], [6.83, 2.36, 22.47], [9.696, 9.42, 20.014], [1.154, 6.385, 16.864], [4.0, 2.112, 12.463], [2.993, 0.61, 21.982], [5.715, 0.61, 22.178], [9.496, 0.608, 23.569], [0.464, 0.609, 22.174], [1.578, 5.861, 22.464], [0.76, 9.507, 18.496], [5.39, 2.358, 23.995], [6.831, 9.359, 22.468], [8.609, 0.601, 19.854], [5.717, 7.608, 22.177], [9.493, 4.108, 23.572], [8.198, 9.362, 23.943], [8.665, 7.592, 19.925], [2.99, 4.11, 21.984], [0.14, 5.86, 23.993], [0.632, 2.235, 16.488], [10.142, 0.602, 15.853], [4.041, 8.752, 16.227], [7.43, 7.535, 18.312], [9.953, 0.604, 18.189], [1.573, 6.514, 15.054], [5.252, 5.051, 16.548], [2.916, 0.983, 13.85], [0.569, 5.719, 18.669], [3.827, 8.403, 12.433], [6.869, 3.965, 18.457], [5.764, 9.843, 16.465], [3.912, 9.936, 14.475], [0.291, 9.502, 16.474], [2.689, 9.136, 17.279], [2.348, 6.954, 12.965], [9.797, 1.989, 14.161], [7.295, 5.576, 12.172], [5.399, 2.125, 16.862], [9.893, 3.716, 15.634], [5.676, 7.577, 12.685], [6.442, 2.513, 14.593], [1.859, 4.122, 18.313], [1.324, 0.509, 14.589], [8.601, 2.121, 16.445], [7.042, 4.032, 13.181]]}, "structure_after_r2SCAN": {"cell_angstrom": [10.5, 10.5, 29.0], "elements": "O O O O O O O O O Si O O Si Si O Si Si Si O O O O O O O Si O O O O O Si O O O O O O O O O O Si Si Si O Si O O O Si O O O Si Si O O Si Si Si O Si O Si Si O O Si O Si Si O Hf O O O O O O O Hf Hf O O O Hf Hf O Hf O O O Hf Hf O Hf O O O Hf O O O O O O Hf O O O O Hf O O Hf O Hf Hf O O O O Hf O Hf O O O O O Hf O Hf Hf O Hf Hf O Hf O Hf O O O Nb Nb O O Nb O Nb Nb Lu O O O O O O O O O Lu O O O O O Nb", "tags": "10010001001010111010110111011000110111100011001000000010111011111011000022212112122111212112221111111212121121222111112212211211122222122122212211111111111111111111111111", "positions_angstrom": [[2.51, 2.562, 9.916], [7.977, 2.748, 6.632], [0.426, 9.484, 7.214], [2.616, 10.333, 12.24], [2.584, 2.646, 5.505], [4.185, 0.449, 5.966], [9.515, 9.741, 5.028], [0.404, 3.988, 10.464], [2.039, 4.202, 7.531], [7.746, 1.691, 7.828], [10.511, 0.242, 12.227], [6.371, 1.012, 7.371], [2.627, 1.103, 9.221], [0.568, 9.525, 5.588], [5.115, 4.437, 13.334], [5.374, 5.263, 9.465], [1.746, 3.365, 11.084], [9.56, 9.828, 8.002], [6.519, 9.764, 9.826], [1.297, 8.131, 5.091], [9.012, 5.957, 9.785], [4.135, 0.58, 9.432], [8.597, 4.931, 5.391], [1.409, 5.993, 9.475], [7.652, 2.149, 9.4], [10.345, 1.793, 12.636], [0.085, 3.268, 6.003], [1.337, 5.017, 14.723], [6.005, 6.619, 10.121], [8.351, 9.051, 7.247], [9.152, 0.88, 7.832], [5.559, 10.349, 6.624], [2.792, 4.402, 11.773], [0.061, 6.146, 11.775], [2.138, 6.81, 7.266], [1.466, 0.178, 9.911], [9.283, 9.449, 9.561], [6.929, 2.738, 11.845], [1.347, 2.397, 12.349], [9.245, 4.48, 7.975], [2.243, 1.184, 7.657], [7.773, 6.522, 7.342], [0.041, 5.553, 10.267], [0.848, 7.348, 12.461], [9.147, 3.828, 6.466], [1.614, 5.299, 5.208], [4.279, 3.764, 12.022], [8.038, 7.598, 5.005], [1.598, 0.23, 5.255], [6.657, 4.666, 8.602], [1.607, 3.85, 6.013], [4.051, 5.562, 8.524], [10.165, 6.702, 6.371], [6.602, 9.758, 5.484], [7.968, 1.876, 10.957], [1.216, 6.734, 5.931], [7.995, 0.336, 11.431], [3.584, 7.491, 15.142], [4.949, 9.645, 9.425], [2.69, 1.112, 6.088], [6.702, 7.048, 11.556], [0.892, 8.533, 11.379], [7.942, 9.501, 10.509], [4.167, 8.692, 10.432], [1.244, 10.102, 11.404], [8.066, 5.465, 8.522], [5.046, 4.208, 10.655], [7.904, 8.114, 11.316], [8.619, 6.443, 5.969], [5.19, 9.317, 7.856], [2.451, 5.576, 8.279], [8.099, 9.102, 5.635], [6.009, 4.376, 22.081], [4.539, 7.877, 23.468], [3.244, 2.63, 23.844], [10.065, 4.586, 17.903], [5.686, 9.626, 23.894], [9.882, 5.975, 19.972], [4.508, 2.794, 19.678], [8.538, 4.378, 21.891], [7.416, 2.512, 20.277], [7.126, 6.126, 22.372], [1.875, 2.63, 22.369], [5.114, 0.34, 19.095], [2.058, 2.649, 20.247], [0.302, 7.583, 14.004], [1.876, 9.628, 22.366], [7.25, 1.266, 15.877], [0.437, 2.626, 23.895], [6.131, 2.35, 18.721], [7.498, 0.798, 18.118], [3.244, 9.631, 23.841], [3.242, 6.133, 23.842], [4.539, 0.876, 23.471], [3.342, 4.461, 19.823], [5.19, 7.96, 17.598], [6.191, 6.111, 18.161], [2.193, 1.084, 18.225], [4.731, 5.689, 19.307], [3.411, 2.566, 14.987], [0.892, 2.642, 18.407], [3.289, 7.878, 21.884], [7.429, 9.594, 20.166], [5.684, 6.126, 23.894], [9.857, 2.692, 19.784], [8.493, 6.129, 23.848], [8.438, 4.591, 14.27], [6.423, 9.478, 18.333], [0.759, 4.379, 22.082], [7.393, 6.12, 20.164], [0.76, 7.879, 22.081], [0.437, 9.628, 23.894], [9.79, 7.878, 23.474], [8.684, 10.545, 15.265], [2.19, 9.798, 20.136], [8.609, 4.37, 19.743], [9.347, 2.472, 11.564], [5.009, 3.655, 15.435], [4.538, 4.376, 23.472], [8.539, 0.878, 21.889], [10.679, 7.81, 18.598], [8.495, 2.63, 23.849], [8.54, 7.877, 21.89], [3.342, 0.93, 19.819], [1.964, 6.015, 20.134], [7.126, 2.628, 22.374], [9.954, 9.682, 19.939], [1.426, 6.659, 16.83], [4.087, 2.205, 12.404], [3.289, 0.879, 21.885], [6.011, 0.878, 22.082], [9.792, 0.877, 23.472], [0.76, 0.878, 22.078], [1.874, 6.13, 22.368], [1.004, 9.741, 18.427], [5.686, 2.627, 23.898], [7.127, 9.628, 22.371], [8.858, 0.849, 19.755], [6.013, 7.877, 22.081], [9.789, 4.378, 23.475], [8.495, 9.631, 23.847], [8.917, 7.846, 19.826], [3.286, 4.378, 21.887], [0.436, 6.128, 23.896], [0.809, 2.477, 16.395], [10.337, 0.796, 15.833], [4.265, 8.952, 16.144], [7.672, 7.786, 18.218], [10.192, 0.843, 18.09], [1.731, 6.734, 14.989], [5.457, 5.254, 16.474], [3.046, 1.146, 13.807], [0.822, 5.971, 18.587], [3.905, 8.522, 12.502], [7.119, 4.206, 18.368], [5.967, 10.062, 16.386], [4.104, 10.141, 14.402], [0.502, 9.681, 16.427], [2.938, 9.357, 17.213], [2.396, 7.044, 12.89], [9.907, 2.16, 14.121], [7.331, 5.634, 12.08], [5.584, 2.342, 16.818], [10.011, 3.926, 15.563], [5.716, 7.591, 12.669], [6.565, 2.691, 14.542], [2.111, 4.365, 18.213], [1.448, 0.684, 14.565], [8.744, 2.373, 16.414], [7.148, 4.109, 13.119]]}, "run_times": ["melt and quench of 2 cells with the learned potential PET-MAD, 64 runs (170 atoms): 2,197 to 5,024 s each on 4 vCPUs (AMD EPYC, Intel Xeon).", "r²SCAN relaxation, 128 runs (170 atoms): 110 to 1,292 s each on 16 vCPUs (AMD EPYC, Intel Xeon).", "HSE06 single point, 4 runs (170 atoms): 473 to 808 s each on 16 vCPUs (AMD EPYC, Intel Xeon)."]}